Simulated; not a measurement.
{"material": "amorphous C₃₈H₃₃Si₂₉ at 2.379 g/cm³", "nominal_atomic_percent": {"C": 38.0, "H": 33.0, "Si": 29.0}, "how_its_cells_were_made": "Learned potentials (NEPs) cooled 6 melts of about 128 atoms (starting temperature 3400 to 4000 K) at 7.5 to 32 K/ps, at the stated density. Of several coolings of each, the amorphous one of lowest energy was annealed by the learned potential PET-MAD. The amorphous ones were 6 from the NEP fitted to PBEsol. VASP, in r²SCAN+rVV10 without spin, then relaxed each glass's atoms at 0 K. Springs hindered gas molecules from forming while it was hot. The density is an input. So fast a quench leaves far more dangling bonds than a real film has, and the composition may really crystallise or unmix.", "cell": "Number 5 of 6. One cell's values scatter about the glass's.", "atoms_in_the_cell": {"C": 48, "H": 42, "Si": 37}, "structure": {"method": "A learned potential's quench, last relaxed in r²SCAN+rVV10 by our DFT code.", "cubic_cell_side_angstrom": 10.499, "positions_angstrom": {"C": [[7.47, 5.8, 3.64], [10.46, 7.19, 10.12], [4.04, 0.05, 6.3], [6.55, 9.27, 6.47], [8.01, 8.52, 0.58], [4.11, 7.48, 7.34], [2.37, 7.01, 2.77], [5.03, 7.89, 1.45], [1.43, 1.9, 1.47], [6.15, 10.1, 9.65], [7.23, 0.93, 1.14], [7.93, 7.96, 8.34], [1.73, 7.71, 5.52], [7.73, 1.75, 4.39], [7.36, 9.02, 3.25], [1.95, 9.35, 1.23], [1.6, 4.19, 9.42], [2.89, 6.77, 10.28], [6.77, 7.1, 9.06], [0.71, 4.88, 1.34], [3.61, 3.93, 0.95], [0.04, 5.23, 4.5], [6.44, 0.91, 10.46], [5.01, 0.23, 3.14], [9.04, 7.84, 5.33], [9.32, 5.41, 8.42], [5.13, 6.27, 1.62], [4.47, 8.16, 4.47], [7.32, 3.5, 8.48], [4.0, 2.7, 7.69], [4.71, 4.97, 8.91], [9.87, 7.32, 2.44], [1.11, 0.43, 4.77], [0.83, 0.49, 9.37], [10.31, 3.11, 7.04], [2.28, 5.06, 6.74], [9.07, 3.29, 2.64], [8.35, 0.93, 7.97], [9.82, 0.02, 1.78], [4.27, 0.87, 1.93], [2.3, 10.45, 3.93], [6.13, 3.47, 2.32], [4.45, 6.61, 4.61], [6.67, 6.12, 6.51], [8.12, 5.35, 0.68], [5.42, 2.03, 10.16], [7.88, 3.06, 5.22], [9.61, 2.75, 10.23]], "H": [[3.83, 2.21, 4.55], [0.31, 2.13, 7.01], [1.63, 8.43, 6.35], [9.02, 5.18, 7.4], [4.07, 2.76, 6.6], [4.55, 0.29, 1.04], [10.41, 8.22, 7.65], [5.16, 10.26, 9.21], [3.04, 0.12, 6.75], [0.29, 10.21, 4.8], [1.75, 8.37, 8.37], [3.41, 4.48, 3.47], [3.6, 1.73, 7.97], [8.63, 1.12, 4.47], [0.69, 1.37, 4.4], [0.67, 9.01, 3.59], [5.64, 3.57, 3.3], [1.92, 0.44, 9.46], [0.48, 10.0, 9.08], [6.86, 3.44, 5.33], [0.64, 1.16, 8.54], [6.91, 1.18, 4.82], [1.38, 0.62, 5.82], [7.49, 9.64, 4.14], [0.43, 8.14, 10.34], [1.67, 3.03, 5.03], [9.33, 8.9, 5.34], [4.72, 0.63, 6.91], [5.45, 4.31, 4.94], [5.97, 0.71, 3.27], [0.98, 2.28, 2.39], [3.65, 9.2, 9.41], [9.95, 0.63, 2.68], [7.4, 5.35, 6.77], [8.45, 8.93, 10.16], [6.75, 10.01, 5.71], [4.53, 1.47, 9.85], [0.08, 6.28, 6.86], [1.75, 9.57, 0.19], [1.61, 5.72, 7.33], [9.38, 0.56, 7.9], [9.89, 2.67, 2.99]], "Si": [[1.93, 3.55, 0.72], [0.07, 1.23, 0.44], [7.51, 2.29, 2.54], [5.48, 6.38, 7.94], [3.05, 4.22, 8.22], [0.08, 6.82, 5.52], [2.46, 0.46, 2.09], [5.48, 8.89, 3.05], [8.09, 2.1, 9.45], [4.78, 2.66, 1.32], [8.43, 2.68, 6.99], [4.77, 8.86, 6.21], [10.42, 3.85, 8.77], [0.33, 8.97, 2.16], [0.71, 6.02, 2.8], [7.27, 9.82, 8.11], [3.8, 5.85, 3.05], [6.02, 5.69, 4.89], [8.79, 4.45, 4.1], [3.15, 6.53, 6.02], [2.58, 8.48, 4.07], [3.06, 7.87, 1.25], [7.72, 5.28, 9.35], [9.64, 7.26, 8.51], [7.61, 7.73, 6.51], [3.09, 7.95, 8.83], [6.71, 5.26, 1.98], [8.09, 9.88, 1.75], [6.28, 8.33, 10.5], [9.5, 4.1, 1.07], [1.27, 5.87, 10.32], [8.4, 7.48, 3.62], [5.48, 3.26, 8.72], [4.19, 5.44, 0.15], [9.05, 7.02, 0.83], [0.95, 4.09, 5.76], [3.87, 0.71, 4.57]]}}, "density": {"method": "It's an input.", "g_per_cm3": 2.38}, "pressure": {"method": "The static pressure at that density, in r²SCAN+rVV10 by our DFT code.", "known_error": "It was within 1.5 GPa of VASP's in 19 films. It depends on the quench, and isn't a prediction of a deposited film's stress.", "gpa": 1.6}, "thermal_conductivity": {"method": "Calculated by the harmonic theory of Allen and Feldman, in r²SCAN+rVV10 without spin, by our plane-wave PAW DFT code. That relaxed the cell's atoms again at its volume, to 0.003 eV/Å, and found its force constants by perturbation theory, at 500 eV and the k-point (¼, ¼, ¼). They were interpolated to 4×4×4 wavevectors, with the long-ranged forces of the Born charges. A mode's diffusivity sums its couplings to the others by the heat flux, and we gave that sum's delta function a Gaussian's standard deviation of 1.9 meV, which is four spacings of the lower half of the modes. The modes have Bose–Einstein statistics, and the structure is frozen at every temperature. Anharmonicity, the long free paths of sound waves, any electrons' heat and a film's interfaces are left out.", "known_error": "It failed its check, and can read far too low. For 17 films of silicon nitride, silicon and carbon at room temperature, it gave a median 0.7 of the measured value, and 0.4 to 1.0 for eight in ten. It told them apart no better than one constant does. Hydrogenated silicon came out at a third of the measured value, and a bulk diamond-like carbon at under a tenth. Three carbon films read 0.8 to 1.5 at room temperature, and 0.4 to 0.9 at 100 K.", "cautions": ["Some of these results are doubtful; see the notes after them."], "at_300_k_w_per_m_k": 1.03, "along_x_y_and_z_at_300_k_w_per_m_k": [1.12, 0.994, 0.99], "by_temperature_w_per_m_k": {"100 K": 0.406, "150 K": 0.642, "200 K": 0.815, "250 K": 0.941, "300 K": 1.03, "400 K": 1.16, "500 K": 1.23, "600 K": 1.27}, "notes_on_the_results": {"cautions": ["In this cell, halving or doubling the Gaussian changes the value at 100 K by 15%."]}}, "dielectric_response": {"method": "Perturbation theory in r²SCAN+rVV10 by our DFT code, on a shifted 2×2×2 mesh, with the ions' part from the harmonic modes at Γ. One soft mode can dominate that part in a cell.", "known_error": "These weren't checked against measurements, and defect levels in a quenched cell's gap can inflate them. In 16 cells the electronic constant was a median 7% above that of a method in VASP, and the static one 11%.", "electronic_dielectric_constant": 5.76, "static_dielectric_constant": 8.66, "mean_born_charges_e": {"C": -1.85, "H": -0.1, "Si": 2.51}}, "run_times": ["r²SCAN+rVV10 relaxation, perturbation theory with a field and Allen–Feldman sums in our DFT code (127 atoms): 698 s on 16 vCPUs (AMD EPYC)."]}